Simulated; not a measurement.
{"formula": "GeSi3", "space_group": "P-4m2", "property": "a dopant's or impurity's charge states, levels and formation energy", "of": {"defect": "interstitial Ru"}, "series": ["Guests between the atoms in GeSi3 (P-4m2)", "Ru between the atoms in different crystals"], "results": {"r²SCAN": {"method": {"name": "r²SCAN supercell at one k-point, searched from several starting structures in PBEsol, corrected for its size, and set against HSE06's band edges, with the energies of the states that are stable or nearly so from a larger supercell of 96 atoms at four k-points", "program": "VASP 6.6.1 for the supercells and the alignment of the band edges, and our DFT code for the host's permittivities, gap in HSE06 and competing phases, with our own scripts for the search, the relaxations and the size correction", "known_error": "As it's run here, against 10 measured levels of interstitials (all in Si or Ge), this method was 0.08 eV off on average, or 7% of the gap (18% at worst), where guessing mid-gap is 27% off. Any that it didn't find in the gap (2) count as at its edge. That passed our mark. As it's run here, against 33 measured levels of 4d and 5d metals on a site (21 in Si or Ge), this method was 0.18 eV off on average, or 14% of the gap (35% at worst), and mostly too high, where guessing mid-gap is 26% off. Any that it didn't find in the gap (5) count as at its edge. That passed our mark. For impurities of all sorts it missed our pass mark in Ge, since it lacked over a fifth of the levels and it often mistook the change from one guest to another: 29 levels were 24% of the gap off on average, and mostly too high. The tests of the method as it's run here weren't blind: the calculation, and our rules for which values count, were refined after results on those cases had been seen, though nothing was fitted to them. Formation energies were checked only for 8 interstitial 3d metals in Si, and were 0.43 eV (16%) from measured ones on average, and mostly too low.", "formation_energies": "They are VASP's, all lowered by 0.07 eV, which is our DFT code's difference from it on single points at a charge of 0, each with its own elements. That is because VASP's PAW files here are lighter."}, "values": {"host_band_gap_in_HSE06_eV": 0.92, "stable_charges": [1, 0], "transition_levels": [{"charges": "+1/0", "above_valence_band_eV": 0.22, "below_conduction_band_eV": 0.71}], "formation_energy_with_fermi_level_at_valence_band_top_eV": {"+2": 3.38, "+1": 3.27, "0": 3.49, "-1": 4.45, "-2": 5.85}, "formation_energy_with_fermi_level_in_mid_gap_eV": 3.49, "growth_for_these_energies": {"favours_the_defect": "most", "chemical_potentials_from_elements_at_0_K_eV": {"Ru": -1.7}, "in_equilibrium_with": ["the phases into which the crystal would decompose, in its place", "elemental Si", "solid RuSi₂ from the Materials Project"]}, "unpaired_electrons": {"+1": 1, "0": 2}, "capture_of_a_carrier": {"check_of_the_relaxation_energy": {"method": "r²SCAN in VASP, on its own structures, corrected for each cell's size", "in_the_first_supercell_at_one_k_point_eV": 0.04, "in_96_atoms_with_four_k_points_eV": 0.03}, "charge_before": 1, "captures": "electron", "zero_phonon_line_eV": 0.71, "relaxation_energy_eV": 0.04, "mean_phonon_energy_meV": null, "huang_rhys_factor": null, "classical_barrier_to_nonradiative_capture_eV": null, "emission_peak_if_radiative_eV": 0.67, "emission_width_at_300_K_eV": 0.11}}, "bader_charges": {"method": "Bader's partition of r²SCAN's density in our DFT code, on VASP's structures and spins, in units of e. They are usually much smaller than formal charges.", "doubt": "For this defect, or for many in silicon, our DFT code warned of the partition, or left some electrons in basins without a nucleus. So all these charges may be far off.", "by_the_cell's_charge": {"+1": {"guest": -0.32, "nearest_neighbours": [{"element": "Ge", "count": 4, "mean_charge": -0.41, "in_the_perfect_crystal": -0.38}, {"element": "Si", "count": 6, "mean_charge": 0.11, "in_the_perfect_crystal": 0.13}]}, "0": {"guest": -0.35, "nearest_neighbours": [{"element": "Ge", "count": 4, "mean_charge": -0.4, "in_the_perfect_crystal": -0.38}, {"element": "Si", "count": 6, "mean_charge": 0.09, "in_the_perfect_crystal": 0.13}]}}}, "second_code": {"method": "Our DFT code repeated the stable states in r²SCAN as single points on VASP's structures and spins, with its own PAW files and its own energies of the elements. It then searched each for a lower electronic state, with the spin free and the atoms held. The structures, the band edges, any change in a larger supercell and any hydrogen-like estimate are taken from the first calculation, so those aren't checked.", "levels_above_valence_band": {"(+1/0)": {"VASP_eV": 0.22, "dft_eV": 0.2, "difference_as_percent_of_the_gap": -1.8}}, "formation_energy_from_the_elements_in_mid_gap": {"VASP_eV": 1.86, "dft_eV": 1.79, "difference_as_percent": -3.8}, "search_by_charge": {"+1": "It found no state more than 0.05 eV lower.", "0": "It found no state more than 0.05 eV lower."}}}, "HSE06": {"method": {"name": "HSE06 supercell at one k-point, with the atoms relaxed from where r²SCAN left them after a search in PBEsol, and corrected for its size, with r²SCAN's changes of energy in a larger supercell of 96 atoms at four k-points", "program": "Our DFT code, after the semilocal runs in VASP 6.6.1, with our own scripts for the search, the relaxations and the size correction", "known_error": "As it's run here, against 9 measured levels of interstitials (all in Si or Ge), this method was 0.13 eV off on average, or 12% of the gap (28% at worst), where guessing mid-gap is 26% off. Any that it didn't find in the gap (2) count as at its edge. That missed our pass mark, since it lacked over a fifth of the levels. It gave no value for 1 more. As it's run here, against 33 measured levels of 4d and 5d metals on a site (21 in Si or Ge), this method was 0.12 eV off on average, or 10% of the gap (32% at worst), and mostly too high, where guessing mid-gap is 26% off. Any that it didn't find in the gap (6) count as at its edge. That passed our mark. For impurities of all sorts it missed our pass mark in Ge, since it lacked over a fifth of the levels and it often mistook the change from one guest to another: 30 levels were 24% of the gap off on average, and mostly too high. The tests of the method as it's run here weren't blind: the calculation, and our rules for which values count, were refined after results on those cases had been seen, though nothing was fitted to them."}, "values": {"host_band_gap_eV": 0.91, "stable_charges": [1, 0], "transition_levels": [{"charges": "+1/0", "above_valence_band_eV": 0.14, "below_conduction_band_eV": 0.78}]}}, "DD-RSH-CAM": {"method": {"name": "DD-RSH-CAM supercell at one k-point, with the atoms relaxed from where r²SCAN left them after a search in PBEsol, and corrected for its size, with r²SCAN's changes of energy in a larger supercell of 96 atoms at four k-points", "program": "Our DFT code, after the semilocal runs in VASP 6.6.1, with our own scripts for the search, the relaxations and the size correction", "known_error": "As it's run here, against 9 measured levels of interstitials (all in Si or Ge), this method was 0.23 eV off on average, or 20% of the gap (54% at worst), and mostly too high, where guessing mid-gap is 26% off. Any that it didn't find in the gap (2) count as at its edge. That missed our pass mark, since it lacked over a fifth of the levels. It gave no value for 1 more. As it's run here, against 31 measured levels of 4d and 5d metals on a site (21 in Si or Ge), this method was 0.17 eV off on average, or 13% of the gap (32% at worst), and mostly too high, where guessing mid-gap is 25% off. Any that it didn't find in the gap (6) count as at its edge. That passed our mark. It gave no value for 2 more. For impurities of all sorts it missed our pass mark in Ge, since it lacked over a fifth of the levels and it often mistook the change from one guest to another: 30 levels were 23% of the gap off on average, and mostly too high. The tests of the method as it's run here weren't blind: the calculation, and our rules for which values count, were refined after results on those cases had been seen, though nothing was fitted to them."}, "values": {"host_band_gap_eV": 0.86, "stable_charges": [1, 0], "transition_levels": [{"charges": "+1/0", "above_valence_band_eV": 0.04, "below_conduction_band_eV": 0.83}]}}}, "agreement": "The functionals r²SCAN, HSE06 and DD-RSH-CAM agree that this defect can turn positive (a donor level), and that it is stable at a charge of +1 and 0. A level counts here however deep it is, and needn't dope the crystal. The one level that can be compared is (+1/0): r²SCAN, HSE06 and DD-RSH-CAM put it 24%, 15% and 5% of the way up their gaps, and differ by 19% of the gap. These results aren't independent: the hybrids start from r²SCAN's structures and spins, or from each other's, and try no other charge, and r²SCAN takes HSE06's band edges.", "formation_energy_from_the_elements_in_mid_gap": {"about": "The guest comes from its element at 0 K, and any atom that it replaces returns to its own, so no compound limits their chemical potentials. The Fermi level is in the middle of HSE06's gap, and each method has its own lowest charge there. The elements have r²SCAN's structures and magnetic orders in each method, but for weak moments and moves worth under 0.05 eV, and any change that r²SCAN found in a larger supercell is added in each. Unless it's noted otherwise, the r²SCAN and rev-vdW-DF2 values are VASP's, shifted by our DFT code's difference from it on single points in r²SCAN. The HSE06 value comes from the same code and supercells as its levels, with no dispersion forces. The rev-vdW-DF2 value comes from single points in VASP on r²SCAN's structures and spins, at each charge within 0.5 eV of the lowest in r²SCAN. HSE06's and rev-vdW-DF2's formation energies haven't been checked against measurements. HSE06's value rests on elemental Ru, and a hybrid is poorly suited to a metal with partly filled d bands.", "r²SCAN": {"program": "VASP, shifted towards our DFT code", "charge": 0, "energy_eV": 1.79}, "HSE06": {"program": "our DFT code", "charge": 0, "energy_eV": 1.51, "by_charge_with_fermi_level_at_valence_band_top_eV": {"+1": 1.37, "0": 1.51}}, "rev-vdW-DF2": {"program": "VASP, shifted towards our DFT code", "charge": 0, "energy_eV": 1.99}, "agreement": {"on_the_sign": "they agree", "spread_eV": 0.48, "spread_as_percent_of_the_mean_size": 27}}, "explaining_quantities": {"about": "These are for the first supercell, and the charges that came out stable, except those whose energy is only an estimate. Each functional relaxes from the last one's structure, and stops once it's predicted to gain under 8 meV more (16 in r²SCAN, after its first step), so distances may be a few hundredths of an Å off its own minimum, or still the last one's. One k-point can split bonds that should be equal, by as much as 6% for a soft centre in a narrow gap, and so a splitting of that size doesn't show a real distortion. A guest's move off its site may be false too. Orbitals are Kohn–Sham ones at the supercell's one k-point, which misses the band edges, and count from that functional's own valence-band top with no correction for the cell's charge, so they aren't transition levels. The nearest atoms needn't all be bonded.", "host_band_edges_on_r²SCAN's_structure_with_the_mean_potentials_aligned": {"r²SCAN": {"valence_band_top_eV": 0.0, "conduction_band_bottom_eV": 0.57}, "HSE06": {"valence_band_top_eV": -0.23, "conduction_band_bottom_eV": 0.69}}, "host_static_permittivity_in_r²SCAN_principal_values": [12.4, 12.4, 12.4], "r²SCAN": {"moments_and_shares": "within VASP's atomic spheres", "by_charge": {"+1": {"no_atom_moved_in_this_functional": true, "nearest_atoms_Å": {"Si": [2.43, 2.46, 2.49, 2.51, 2.71, 2.77], "Ge": [2.75, 2.75, 2.75, 2.77]}, "largest_move_of_a_host_atom_Å": 0.08, "the_cell's_moment_μB": 1, "moment_on_the_guest_μB": 0.6, "highest_filled_orbital": {"eV": -0.14, "percent_on_the_guest": 46}, "lowest_empty_orbital": {"eV": 0.28, "percent_on_the_guest": 44}}, "0": {"nearest_atoms_Å": {"Si": [2.44, 2.44, 2.48, 2.49, 2.7, 2.77], "Ge": [2.77, 2.77, 2.78, 2.78]}, "largest_move_of_a_host_atom_Å": 0.07, "the_cell's_moment_μB": 2, "moment_on_the_guest_μB": 1.09, "highest_filled_orbital": {"eV": 0.19, "percent_on_the_guest": 41}, "lowest_empty_orbital": {"eV": 0.68, "percent_on_the_guest": 60}}}}, "HSE06": {"moments_and_shares": "Hirshfeld's and Voronoi's, in our DFT code", "by_charge": {"+1": {"nearest_atoms_Å": {"Si": [2.43, 2.45, 2.48, 2.5, 2.74, 2.8], "Ge": [2.75, 2.75, 2.75, 2.77]}, "largest_move_of_a_host_atom_Å": 0.08, "the_cell's_moment_μB": 1, "moment_on_the_guest_μB": 0.63, "highest_filled_orbital": {"eV": -0.24, "percent_on_the_guest": 8}, "lowest_empty_orbital": {"eV": 0.67, "percent_on_the_guest": 27}}, "0": {"no_atom_moved_in_this_functional": true, "nearest_atoms_Å": {"Si": [2.44, 2.44, 2.48, 2.49, 2.7, 2.77], "Ge": [2.77, 2.77, 2.78, 2.78]}, "largest_move_of_a_host_atom_Å": 0.07, "the_cell's_moment_μB": 2, "moment_on_the_guest_μB": 1.14, "highest_filled_orbital": {"eV": 0.12, "percent_on_the_guest": 21}, "lowest_empty_orbital": {"eV": 1.22, "percent_on_the_guest": 26}}}}, "DD-RSH-CAM": {"moments_and_shares": "Hirshfeld's and Voronoi's, in our DFT code", "by_charge": {"+1": {"nearest_atoms_Å": {"Si": [2.43, 2.45, 2.49, 2.5, 2.74, 2.81], "Ge": [2.75, 2.75, 2.75, 2.77]}, "largest_move_of_a_host_atom_Å": 0.08, "the_cell's_moment_μB": 1, "moment_on_the_guest_μB": 0.76, "highest_filled_orbital": {"eV": -0.24, "percent_on_the_guest": 7}, "lowest_empty_orbital": {"eV": 0.62, "percent_on_the_guest": 24}}, "0": {"nearest_atoms_Å": {"Si": [2.44, 2.44, 2.47, 2.48, 2.71, 2.78], "Ge": [2.78, 2.78, 2.78, 2.79]}, "largest_move_of_a_host_atom_Å": 0.06, "the_cell's_moment_μB": 2, "moment_on_the_guest_μB": 1.27, "highest_filled_orbital": {"eV": 0.0, "percent_on_the_guest": 14}, "lowest_empty_orbital": {"eV": 1.27, "percent_on_the_guest": 18}}}}}, "structure": {"host": {"relaxed_in": "r²SCAN", "relaxed_by": "our DFT code", "cell": {"a": 3.886, "c": 5.493}, "sites": [["Ge", "1a", 0, 0, 0], ["Si", "1c", 0.5, 0.5, 0.5], ["Si", "2g", 0, 0.5, 0.2549]], "starting_structure": "an ordered model of a disordered alloy, made by putting other elements into a structure from the Materials Project or the Crystallography Open Database and relaxing it with the learned potential PET-OMat"}, "defect_in_r²SCAN": {"supercell_vectors_Å": [[-3.886, -7.771, -5.493], [3.886, -7.771, 5.493], [-7.771, 3.886, 5.493]], "the_16_nearest_atoms_from_the_guest_by_charge_Å": {"+1": [["Si", 1.99, -0.01, 1.4], ["Si", -2.01, -0.01, 1.42], ["Si", 0.0, 1.98, -1.5], ["Si", -0.03, -2.02, -1.49], ["Si", 0.01, -0.01, 2.71], ["Ge", -1.93, 1.95, -0.03], ["Ge", 1.96, 1.93, -0.06], ["Ge", 1.92, -1.97, -0.06], ["Si", 0.01, -0.03, -2.77], ["Ge", -1.95, -1.97, -0.02], ["Si", -0.01, 1.93, 4.05], ["Si", 0.0, -1.95, 4.05], ["Si", 1.9, 3.86, 1.37], ["Si", -1.91, 3.89, 1.37], ["Si", 1.9, -3.89, 1.38], ["Si", -1.94, -0.01, -4.11]], "0": [["Si", 2.0, -0.01, 1.39], ["Si", -2.0, 0.0, 1.4], ["Si", 0.0, 1.98, -1.49], ["Si", 0.0, -2.0, -1.48], ["Si", 0.01, 0.0, 2.7], ["Ge", -1.95, 1.97, -0.04], ["Ge", 1.97, 1.95, -0.04], ["Si", 0.0, -0.02, -2.77], ["Ge", 1.96, -1.97, -0.03], ["Ge", -1.96, -1.97, -0.03], ["Si", 0.0, 1.94, 4.03], ["Si", 0.0, -1.95, 4.04], ["Si", 1.93, 3.87, 1.37], ["Si", -1.95, -0.01, -4.12], ["Si", -1.93, 3.89, 1.36], ["Si", 1.94, -0.01, -4.12]]}}}, "notes": {"on all the methods": ["Charges from +4 to −2 were calculated, in a supercell of 48 atoms whose images lie 10.3 Å apart. There, at one mean-value k-point, away from Γ, VASP relaxed 75 defect structures with PBEsol, and then, with r²SCAN, the best at each charge that the defect held. A relaxation stops, often at its first step in the second functional, once it is predicted to gain under 4 meV more in the first or 8 meV in the second (16 after its first step), and that gain is counted. One that runs out of steps may have up to 50 meV left. The size correction (after Kumagai and Oba) uses a static permittivity of 12.4. Of the structures in PBEsol, 48 began from random places, at charges of +2, +1, 0 and −1. Where PBEsol left other forms near the best there, the lowest few were relaxed in r²SCAN too. That stage found no clearly lower state that is counted. Since the first supercell's size can decide between close structures, one more of them, at a charge of 0, was relaxed in r²SCAN in a larger one too. No clearly lower state came of that.", "Only its likeliest places and some random ones were calculated, so a lower one may have been missed.", "A guest that takes a host atom's site, and leaves that atom between the others, can count as this defect too, but the search often misses such forms. The values aren't compared with those of the two as separate defects, which may cost less.", "Only the nearest neighbours are listed, so longer bonds may be left out.", "Every value leaves out spin–orbit coupling, which in r²SCAN narrows the host's gap by 0.04 eV (7%).", "The host was relaxed with its symmetry kept. On a coarser k-mesh that both codes took, VASP's gap with the supercell's PAW files differs from our DFT code's in HSE06 by +0.010 eV (+1.1%), and in DD-RSH-CAM by +0.031 eV (+3.5%).", "DD-RSH-CAM's share of exact exchange comes from the electronic permittivity in r²SCAN, and wasn't made self-consistent. Fitted to the screening in the random-phase approximation on r²SCAN's bands, its inverse range is 1.23 Å⁻¹.", "The search can still miss a lower structure. In 91 settled defects of a random sample, twelve further random starting structures at each charge that they held lowered the least energy at some Fermi level by over 0.1 eV in 11, in r²SCAN's first supercell. The median of those falls was 0.4 eV (17% of the gap), and the largest 1.9 eV. Counting unstable charges too, 27 of 424 states fell by over 0.1 eV. This record's values include no such further random structures.", "To scale any error here, 0.1 eV is 11% of this crystal's gap in HSE06. The tests and other runs of ours that the methods' notes cite mostly used earlier builds of the programs."], "on r²SCAN": ["Aligned by the mean electrostatic potential, HSE06's valence-band top lies 0.23 eV below r²SCAN's, and its conduction-band bottom 0.12 eV above r²SCAN's, whose gap is 0.57 eV with the supercell's settings. Unless it is said below, a deep level stays put while those edges move, so its depth changes by that edge's shift.", "With r²SCAN, VASP also relaxed the states that are stable or nearly so in a larger supercell, of 96 atoms whose images lie 13.5 Å apart, and corrected them likewise. That changed their energies by +0.08 eV at +2, +0.16 eV at +1 and +0.05 eV at 0. In that cell they and the perfect crystal were last relaxed with four k-points in place of one, which by itself changed their energies by up to 0.18 eV. One more state was run in that cell, but at a charge of −1, a carrier that was held in the first cell didn't stay localised there by our test, which can be too strict, so its energy is less sure. The results include those changes, while the structures and the relaxation that follows a capture are the first cell's. Any other charge takes the change of the nearest one that was repeated. Counting from the valence-band top, the first cell alone gave (+1/0) at 0.33 eV. A still larger cell might move (+1/0) by up to as much again, either way.", "No negative state was found to be stable in the gap (though the crossing (0/−1) lies only 0.04 eV inside the conduction band).", "At a charge of +1, with one unpaired electron and 72% of the atoms' spin on one Ru, it has 6 Si at 2.43 to 2.77 Å and 4 Ge at 2.75 to 2.77 Å. At a charge of 0, with two unpaired electrons and 70% of the atoms' spin on one Ru, it has 6 Si at 2.44 to 2.77 Å and 4 Ge at 2.78 Å.", "These energies put the crystal 8 meV per atom above its competing phases of other formulas, which is within the functional's error, so it is taken as level with them, which narrows the chemical potentials' range or fixes them. From its element at 0 K, whatever else that would form, it costs 1.70 eV less.", "At a charge of +1 the defect can capture an electron from the conduction-band bottom, which frees 0.71 eV. The atoms then move, by 0.9 amu^½ Å in mass-weighted distance, and give 0.04 eV to phonons, so the emission peaks at 0.67 eV. They relax too little within the cell for the phonons' energy to be told from noise, but by a classical estimate the band is 0.11 eV wide at half its height at 300 K. As it came, that energy is 36 meV, for a Huang–Rhys factor of 1.2, which is only for information. The two states' parabolas cross 2.7 eV up, which is the classical barrier to capture without light. Any error in HSE06's gap passes into these energies. This isn't the light of a transition within Ru's own d or f shells, which wasn't calculated. With so little relaxation the barrier can't be told from noise either. In our tests of an earlier version of this method in GaN, emission peaks were 0.15 to 0.9 eV too low, or 4 to 26% of its gap.", "Where Ru has a partly filled d or f shell, its levels are less sure, since r²SCAN misplaces such a shell.", "At a charge of +2, where it isn't stable, the last carriers may be the band's own, which only so small a cell holds near the defect. The level (+1/0) lies inside r²SCAN's own valence band, and would leave the gap if it moved with that edge to HSE06's.", "The chemical potentials rest on energies at 0 K in r²SCAN, by our DFT code, of the elements, the host and any competing phases, each relaxed within its symmetry and searched for lower magnetic states in small cells. Those phases were picked from lists of known and predicted crystals by earlier calculations and learned potentials' estimates, so one may have been missed. Unmeasured cells that seem to be only the host with a little of the guest weren't counted.", "The potentials depend on a compound of which our lists have no measured structure. If it isn't really so stable, the defect would usually cost less."], "on HSE06": ["Our DFT code then relaxed the perfect cell and six of the defect's structures in HSE06, on the same lattice. The perfect cell's atoms hardly moved. The valence-band top and the gap of 0.91 eV are HSE06's by our DFT code for the crystal's own cell, whose atoms were relaxed likewise, but on a k-mesh and with its symmetry kept. That narrowed the gap by 0.01 eV.", "At each structure's end our DFT code searched for a lower electronic state, with the net spin free. The atoms were held in that search, so it can miss a state that is lower only once they have moved. For the states that count it found none more than 0.03 eV lower.", "With r²SCAN, VASP also relaxed the states that are stable or nearly so in a larger supercell, of 96 atoms whose images lie 13.5 Å apart, and corrected them likewise. That changed their energies by +0.08 eV at +2, +0.16 eV at +1 and +0.05 eV at 0. In that cell they and the perfect crystal were last relaxed with four k-points in place of one, which by itself changed their energies by up to 0.18 eV. One more state was run in that cell, but at a charge of −1, a carrier that was held in the first cell didn't stay localised there by our test, which can be too strict, so its energy is less sure. HSE06 wasn't run in that cell, and its energies at those charges are given the same changes. A still larger cell might move a level by up to as much again, either way. Any other charge takes the change of the nearest one that was repeated.", "As the Fermi level rises through the gap, the defect's charge goes from +1 to 0. (+1/0) lies 0.14 eV above the valence-band top and 0.78 eV below the conduction-band bottom. No negative state was found to be stable in the gap (though the crossing (0/−1) lies only 0.12 eV inside the conduction band).", "Counting from the valence-band top, the study from r²SCAN's energies, in HSE06's gap of 0.92 eV on r²SCAN's structure, has (+1/0) at 0.22 eV.", "At a charge of +1, with one unpaired electron and 62% of the atoms' spin on one Ru, it has 6 Si at 2.43 to 2.80 Å and 4 Ge at 2.75 to 2.77 Å. At a charge of 0, with two unpaired electrons and 57% of the atoms' spin on one Ru, it has 6 Si at 2.44 to 2.77 Å and 4 Ge at 2.78 Å.", "The defect's own relaxation in HSE06 gained 0.00 eV at +2, 0.01 eV at +1, 0.00 eV at 0, 0.01 eV at −1 and 0.01 eV at −2.", "Where Ru has a partly filled d or f shell, its levels are less sure, since its starting structures and spins come from semilocal functionals, and a hybrid too can misplace such a shell."], "on DD-RSH-CAM": ["Our DFT code then relaxed the perfect cell and six of the defect's structures in DD-RSH-CAM, on the same lattice. The perfect cell's atoms hardly moved. The valence-band top and the gap of 0.86 eV are DD-RSH-CAM's by our DFT code for the crystal's own cell, whose atoms were relaxed likewise, but on a k-mesh and with its symmetry kept. That narrowed the gap by 0.03 eV. DD-RSH-CAM's share of exact exchange falls from 100% at short range to 8% at long range, which is the inverse of the crystal's electronic permittivity, and is half way between at 0.4 Å.", "At each structure's end our DFT code searched for a lower electronic state, with the net spin free. The atoms were held in that search, so it can miss a state that is lower only once they have moved. For the states that count it found none more than 0.03 eV lower.", "With r²SCAN, VASP also relaxed the states that are stable or nearly so in a larger supercell, of 96 atoms whose images lie 13.5 Å apart, and corrected them likewise. That changed their energies by +0.08 eV at +2, +0.16 eV at +1 and +0.05 eV at 0. In that cell they and the perfect crystal were last relaxed with four k-points in place of one, which by itself changed their energies by up to 0.18 eV. One more state was run in that cell, but at a charge of −1, a carrier that was held in the first cell didn't stay localised there by our test, which can be too strict, so its energy is less sure. DD-RSH-CAM wasn't run in that cell, and its energies at those charges are given the same changes. A still larger cell might move a level by up to as much again, either way. Any other charge takes the change of the nearest one that was repeated.", "As the Fermi level rises through the gap, the defect's charge goes from +1 to 0. (+1/0) lies 0.04 eV above the valence-band top and 0.83 eV below the conduction-band bottom. No negative state was found to be stable in the gap (though the crossing (0/−1) lies only 0.21 eV inside the conduction band).", "Counting from the valence-band top, the study from r²SCAN's energies, in HSE06's gap of 0.9 eV, has (+1/0) at 0.22 eV. That puts (+1/0) 0.71 eV below HSE06's conduction-band bottom.", "At a charge of +1, with one unpaired electron and 68% of the atoms' spin on one Ru, it has 6 Si at 2.43 to 2.81 Å and 4 Ge at 2.75 to 2.77 Å. At a charge of 0, with two unpaired electrons and 64% of the atoms' spin on one Ru, it has 6 Si at 2.44 to 2.78 Å and 4 Ge at 2.78 Å.", "The defect's own relaxation in DD-RSH-CAM gained 0.01 eV at +2, 0.02 eV at +1, 0.01 eV at 0, 0.01 eV at −1 and 0.01 eV at −2.", "Where Ru has a partly filled d or f shell, its levels are less sure, since its starting structures and spins come from semilocal functionals, and a hybrid too can misplace such a shell.", "The level (+1/0) lies so near the valence-band top that the charge +1 may not be stable."]}, "run_times": ["HSE06 single point, with a search for lower states, in our DFT code (48 atoms): 95 s on 8 vCPUs (AMD EPYC).", "HSE06 relaxation, with a search for lower states, in our DFT code, 7 runs (48 to 49 atoms): 81 to 733 s each on 8 vCPUs (AMD EPYC, Intel Xeon).", "HSE06 band edges of the host in our DFT code, 2 runs (4 atoms): 7 to 11 s each on 16 vCPUs (AMD EPYC, Intel Xeon).", "HSE06 relaxation of the host's own cell in our DFT code (4 atoms): 11 s on 8 vCPUs (Intel Xeon).", "DD-RSH-CAM single point, with a search for lower states, in our DFT code (48 atoms): 224 s on 8 vCPUs (Intel Xeon).", "DD-RSH-CAM relaxation, with a search for lower states, in our DFT code, 7 runs (48 to 49 atoms): 62 to 1,585 s each on 8 vCPUs (AMD EPYC, Intel Xeon).", "DD-RSH-CAM band edges of the host in our DFT code, 2 runs (4 atoms): 9 to 14 s each on 16 vCPUs (AMD EPYC, Intel Xeon).", "DD-RSH-CAM relaxation of the host's own cell in our DFT code (4 atoms): 11 s on 8 vCPUs (AMD EPYC).", "HSE06 single point of a reference in our DFT code (2 atoms): 35 s on 8 vCPUs (AMD EPYC).", "r²SCAN single point, with a search for lower states, in our DFT code, 3 runs (48 to 49 atoms): 75 to 250 s each on 8 vCPUs (AMD EPYC, Intel Xeon).", "r²SCAN single point of a reference in our DFT code (2 atoms): 6 s on 8 vCPUs (AMD EPYC)."]}